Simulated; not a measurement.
{"material": "amorphous Ga₈₃Si₉In₈ oxide", "family": "amorphous oxide semiconductors", "design": {"base": "Ga", "second": "In", "second_percent": 8, "third": "Si", "third_percent": 9, "fourth": null, "fourth_percent": 0}, "nominal_atomic_percent": {"Ga": 32.61, "In": 3.14, "O": 60.71, "Si": 3.54}, "method": "One cell of this glass, which learned potentials quenched from the melt and DFT then relaxed. One cell's values scatter about the glass's. Springs kept the hot anions from pairing. So fast a quench leaves more disorder than a real glass has, and the composition may really crystallise or unmix. VASP then calculated the cells in r²SCAN+rVV10 at one k-point, without spin. A cell counts as relaxed if no force is over 0.15 eV/Å. A learned potential proposes how the ions follow a strain or a field, and directions in which it slides are pinned. That can leave one cell's modulus a fifth too high. The moduli are Voigt's averages, an upper bound. Neighbours are counted within 1.32 times the cation's usual distance to its three nearest anions, and their means are over the cations. The mean bond length averages each kind of bond's median. The formation energy is from the elements' crystals and molecules, whose runs had their own cutoff and k-meshes, with no correction. The electrons' responses are plain r²SCAN's. The spectrum is of independent electrons on a finer mesh, with the empty bands raised by HSE06's shift. Tauc's line is fitted where α is 30,000 to 200,000 per cm, and no gap is given where it ends well below the cells' lowest transitions. The index is at 633 nm, from ε∞ in a finite field, with that spectrum's dispersion.", "check_against_measurements": {"summary": "Against measurements on dense films and bulk glasses of oxides and oxynitrides, this method's mean error, and its root-mean-square error in a change, were: density 1% low and 5% (45 cases); Young's modulus 18% low and 21% (29 cases); index 1% high and 3% (34 cases); dielectric constant κ 3% low and 37% (76 cases); Tauc gap 13% low and 23% (31 cases, and 1 with no value). Over amorphous materials of all sorts, they were 1% high and 2% for 50 bond lengths, and 1% high and 13% for 53 coordination numbers. No formation energy or thermal conductivity was compared.", "properties": {"density": {"bar": "met", "least_change_taken_as_resolved": "12%"}, "Young's modulus": {"bar": "missed, with an error in a change of 21% (23% among films), against a bar of 11% and 64% for predicting no change", "least_change_taken_as_resolved": "26%"}, "refractive index": {"bar": "missed, with an error in a change of 4.1% among films, against a bar of 3.5% and 19% for predicting no change", "least_change_taken_as_resolved": "7%"}, "dielectric constant κ": {"bar": "missed, with an error in a change of 37% (45% among films), against a bar of 15% and 90% for predicting no change", "least_change_taken_as_resolved": "57%"}, "mean bond length": {"bar": "missed, with an error in a change of 2.7% among films, against a bar of 2% and 22% for predicting no change", "least_change_taken_as_resolved": "4%"}, "mean coordination number": {"bar": "missed, with an error in a change of 13% (15% among films), against a bar of 10% and 69% for predicting no change", "least_change_taken_as_resolved": "17%"}}}, "atoms_in_the_cell": {"Ga": 33, "In": 3, "O": 60, "Si": 3}, "density_g_per_cm3": 5.089, "youngs_modulus_gpa": 113.381, "mean_coordination": 4.538, "mean_bond_length_angstrom": 1.89, "formation_energy_ev_per_atom": -2.07, "bulk_modulus_gpa": 92.79, "shear_modulus_gpa": 43.731, "failures": [], "structure_from_the_learned_potential": {"cubic_cell_side_angstrom": 10.663, "positions_angstrom": {"Ga": [[5.116, 9.223, 8.055], [6.038, 4.797, 3.506], [0.935, 4.072, 1.569], [9.688, 10.351, 8.539], [3.33, 2.168, 5.15], [1.423, 7.879, 5.088], [4.223, 7.204, 2.526], [1.781, 0.233, 3.484], [9.392, 7.704, 3.974], [3.81, 8.165, 10.603], [0.912, 4.573, 4.73], [8.414, 2.544, 1.42], [9.448, 7.772, 7.225], [8.734, 5.52, 2.314], [8.3, 5.624, 8.982], [1.755, 8.91, 8.083], [5.822, 3.3, 9.878], [6.374, 5.994, 0.327], [4.094, 1.08, 8.29], [0.776, 6.379, 9.648], [0.445, 4.269, 7.835], [7.396, 9.852, 5.819], [6.773, 9.32, 2.907], [8.697, 8.367, 0.539], [3.534, 5.35, 5.15], [1.162, 1.84, 9.669], [10.089, 1.954, 4.003], [0.962, 7.647, 1.707], [10.649, 0.096, 1.054], [8.514, 5.026, 5.815], [6.501, 1.886, 4.164], [5.806, 3.739, 6.687], [1.077, 1.182, 6.634]], "In": [[7.234, 0.265, 10.322], [3.482, 6.43, 8.038], [4.374, 9.879, 4.697]], "O": [[10.631, 0.475, 2.97], [9.047, 5.777, 4.163], [9.75, 1.91, 5.892], [4.573, 5.275, 6.676], [8.184, 2.372, 3.361], [2.388, 7.716, 6.749], [6.9, 5.364, 2.024], [1.945, 6.13, 4.593], [3.528, 0.935, 3.816], [8.976, 0.908, 0.884], [0.712, 2.697, 0.468], [1.262, 1.538, 4.848], [2.967, 1.306, 9.825], [7.349, 1.071, 5.903], [4.236, 9.895, 0.323], [5.208, 8.437, 3.407], [0.563, 10.214, 7.339], [5.653, 9.305, 6.27], [0.47, 7.974, 3.4], [2.35, 9.4, 4.523], [5.194, 2.541, 5.406], [0.047, 7.804, 8.575], [6.146, 0.147, 3.8], [6.656, 4.908, 9.458], [4.743, 4.113, 0.461], [8.289, 6.291, 7.233], [0.827, 2.494, 7.99], [10.309, 7.709, 5.654], [0.354, 0.216, 9.835], [8.708, 1.272, 8.27], [4.227, 1.657, 1.301], [4.496, 5.786, 3.663], [10.407, 4.624, 6.172], [2.78, 7.882, 1.659], [3.378, 9.868, 8.16], [2.318, 7.672, 9.579], [1.989, 0.172, 1.485], [9.304, 4.147, 1.306], [4.985, 7.001, 0.85], [7.189, 9.359, 1.18], [1.858, 5.222, 8.567], [5.364, 3.185, 2.913], [2.544, 3.815, 5.327], [6.935, 2.27, 0.225], [7.993, 8.931, 4.289], [7.986, 6.805, 10.384], [10.025, 5.051, 9.124], [0.213, 3.636, 3.348], [3.019, 1.364, 6.794], [10.528, 8.859, 0.834], [0.776, 5.947, 0.857], [5.745, 0.163, 8.76], [8.833, 7.34, 2.168], [8.572, 9.371, 7.123], [4.945, 7.638, 8.961], [6.764, 4.686, 5.161], [8.536, 9.454, 9.668], [5.12, 2.807, 8.256], [2.755, 3.832, 2.178], [7.798, 3.457, 7.008]], "Si": [[4.174, 3.225, 1.718], [3.33, 0.518, 0.61], [8.411, 1.915, 6.83]]}}, "structure_relaxed_by_dft": {"cubic_cell_side_angstrom": 10.638, "positions_angstrom": {"Ga": [[5.13, 9.184, 8.051], [6.045, 4.792, 3.493], [0.906, 4.054, 1.563], [9.662, 10.325, 8.506], [3.304, 2.178, 5.117], [1.418, 7.868, 5.082], [4.193, 7.189, 2.544], [1.776, 0.226, 3.459], [9.37, 7.694, 3.967], [3.808, 8.149, 10.597], [0.908, 4.585, 4.703], [8.386, 2.54, 1.405], [9.408, 7.765, 7.219], [8.738, 5.506, 2.283], [8.276, 5.576, 8.952], [1.749, 8.873, 8.069], [5.773, 3.285, 9.859], [6.348, 5.978, 0.313], [4.081, 1.066, 8.249], [0.773, 6.355, 9.639], [0.472, 4.259, 7.806], [7.367, 9.862, 5.784], [6.741, 9.288, 2.9], [8.668, 8.343, 0.522], [3.527, 5.361, 5.158], [1.157, 1.832, 9.641], [10.057, 1.954, 3.988], [0.95, 7.642, 1.705], [10.625, 0.098, 1.041], [8.509, 5.025, 5.8], [6.472, 1.907, 4.152], [5.799, 3.74, 6.683], [1.063, 1.171, 6.597]], "In": [[7.206, 0.264, 10.297], [3.495, 6.396, 8.053], [4.353, 9.877, 4.72]], "O": [[10.588, 0.464, 2.957], [9.05, 5.759, 4.137], [9.731, 1.891, 5.888], [4.588, 5.274, 6.676], [8.165, 2.372, 3.35], [2.397, 7.658, 6.739], [6.903, 5.333, 1.997], [1.95, 6.136, 4.531], [3.532, 0.941, 3.778], [8.944, 0.898, 0.865], [0.712, 2.623, 0.511], [1.264, 1.557, 4.807], [2.965, 1.301, 9.792], [7.314, 1.108, 5.916], [4.255, 9.88, 0.326], [5.173, 8.427, 3.428], [0.565, 10.169, 7.295], [5.643, 9.274, 6.264], [0.466, 8.012, 3.393], [2.339, 9.398, 4.546], [5.164, 2.56, 5.39], [0.044, 7.781, 8.563], [6.155, 0.142, 3.841], [6.618, 4.883, 9.416], [4.701, 4.129, 0.463], [8.255, 6.282, 7.214], [0.836, 2.48, 7.959], [10.285, 7.669, 5.653], [0.366, 0.193, 9.79], [8.696, 1.291, 8.281], [4.22, 1.666, 1.285], [4.496, 5.765, 3.666], [10.387, 4.616, 6.154], [2.765, 7.884, 1.664], [3.381, 9.824, 8.148], [2.316, 7.642, 9.571], [1.992, 0.156, 1.473], [9.304, 4.133, 1.259], [4.981, 6.992, 0.878], [7.153, 9.334, 1.168], [1.88, 5.187, 8.575], [5.36, 3.176, 2.898], [2.522, 3.831, 5.36], [6.898, 2.269, 0.233], [7.97, 8.902, 4.278], [7.969, 6.773, 10.347], [10.01, 5.021, 9.1], [0.195, 3.636, 3.331], [3.012, 1.321, 6.745], [10.503, 8.834, 0.8], [0.773, 5.922, 0.877], [5.744, 0.17, 8.733], [8.815, 7.33, 2.153], [8.558, 9.379, 7.084], [4.955, 7.604, 8.973], [6.774, 4.659, 5.144], [8.497, 9.421, 9.624], [5.084, 2.793, 8.23], [2.73, 3.818, 2.199], [7.795, 3.472, 7.03]], "Si": [[4.153, 3.226, 1.725], [3.33, 0.52, 0.601], [8.394, 1.929, 6.839]]}}, "run_times": ["melt and quench on the learned potential PET-MAD-S 1.6 (with VASP's single points, to correct its pressure), 6 runs (99 to 102 atoms): 2,092 to 3,325 s each on 16 vCPUs (AMD EPYC, Intel Xeon).", "r²SCAN+rVV10 relaxation in VASP, 6 runs (99 to 102 atoms): 817 to 3,334 s each on 16 vCPUs (AMD EPYC, Intel Xeon).", "r²SCAN response to a field in VASP, 4 runs (99 to 102 atoms): 1,050 to 2,041 s each on 16 vCPUs (AMD EPYC, Intel Xeon).", "r²SCAN+rVV10 force constants in VASP, 4 runs (99 to 102 atoms): 1,388 to 1,708 s each on 16 vCPUs (AMD EPYC, Intel Xeon).", "r²SCAN+rVV10 elastic constants in VASP, 6 runs (99 to 102 atoms): 1,992 to 3,617 s each on 16 vCPUs (AMD EPYC, Intel Xeon).", "HSE06 levels in VASP, 4 runs (99 to 102 atoms): 247 to 384 s each on 16 vCPUs (AMD EPYC, Intel Xeon).", "r²SCAN optical spectrum in VASP, 4 runs (99 to 102 atoms): 1,294 to 1,955 s each on 16 vCPUs (AMD EPYC, Intel Xeon)."]}